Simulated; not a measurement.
{"formula": "Ti3CoC", "space_group": "Cmcm", "property": "altermagnetism and spin splitting", "method": {"name": "r²SCAN", "program": "dft", "known_error": "Its classing of a given order agreed with a second analysis for all 137 antiferromagnets in our tests, so it is as sure as the calculated order and structure."}, "notes": ["The remaining notes are on the crystal's structure and ground state.", "r²SCAN puts the magnetic metals Cr, Fe and Co too low in energy beside many of their compounds, so one that has been made can seem unstable, most of all where that element is among its competing phases.", "r²SCAN can give a metal moments that are too large, or that the real one lacks, and can choose the wrong order."], "structure": {"cell": {"a": 3.047, "b": 10.456, "c": 8.21}, "sites": [["Ti", "4c", 0, 0.0641, 0.25], ["Ti", "8f", 0, 0.3684, 0.061], ["Co", "4c", 0, 0.749, 0.25], ["C", "4a", 0, 0, 0]], "relaxed_in": "r²SCAN", "starting_structure": "a calculated one from the Alexandria database"}, "values": {"is_altermagnet": false, "largest_spin_moment_within_a_sphere_μB": 0.87}, "ground_state": {"method": "r²SCAN", "program": "dft", "energy_above_hull_meV_per_atom": 86, "magnetic_order": "antiferromagnetic"}, "notes_on_the_results": {"notes": ["In the calculated order, spins are parallel out to 4.38 Å, and opposed in all of the Co–Co pairs at 5.45 Å and in none at 6.09 Å. The real crystal's pattern can be another.", "It isn't an altermagnet, since a translation takes one spin's atoms to the other's, which makes the two spins' bands the same at every k-point. None of the orders that were searched is one."]}}